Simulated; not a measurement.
{"series": "Core levels of the products of the adsorption of AlMe3 on the close-packed faces of bare metals", "what_changes": "the metal", "about": "These values are gathered from the members' own records, and the series may have further members that aren't given here. A pair of members is compared in the methods that have both. The methods disagree on it if two put it in opposite orders, each by more than any stated margin, and it's otherwise too close to tell if one is within that margin. Signs are counted likewise. A percentage is null where the mean size is within the margin. Agreement between methods doesn't show that they're right.", "quantities": [{"quantity": "Al 2p3/2 binding energy from the Fermi level, in eV", "methods_and_checks": ["Plane-wave PAW DFT in VASP 6.6.1, as the difference of total energies with and without a core hole, corrected on a surface for the hole's periodic images. Each functional takes the same structure, which r²SCAN+rVV10 in our DFT code relaxed, mostly from a learned potential's proposal. Each element's binding energies are tied to one measured line, so the functionals' agreement on their size shows little, and it's their changes between members that test them. The runs have a frozen core, and on our test molecules r²SCAN's 2p shifts of Al, Si, P and S were on average 6 to 7% larger than all-electron PySCF's, by up to 0.6 eV, and some metals' were off by as large a share or more. A small shift whose initial- and final-state parts nearly cancel can be off by a larger one. A member with unlike atoms of an element gives the sort that its note names. Unless the quantity names an element, that atom can be of another element from one member to the next, as the one that binds comes first. Outside metals each face has its own zero, its vacuum level, so a change of binding energy between faces includes that of their potentials, and spectra wouldn't show it as it stands. Members can differ in their site and coverage, and their own records have the known errors."], "members": [{"member": "bare Co(0001)", "note": "2p3/2 of Al in CH3Al, bonded to C, and to 3 Co of the surface; its own record has a doubt; its sort is unchecked against measurements", "r²SCAN": 72.51, "RPBE": 72.49, "PBEsol": 72.53}, {"member": "bare Ru(0001)", "note": "2p3/2 of Al in CH3Al, bonded to C, and to 3 Ru of the surface; its sort is unchecked against measurements", "r²SCAN": 72.16, "RPBE": 72.24, "PBEsol": 72.28}, {"member": "bare Ta(110)", "note": "2p3/2 of Al in C2H5Al, bonded to 2 C, and to 2 Ta of the surface; its sort is unchecked against measurements", "r²SCAN": 72.31, "RPBE": 72.39, "PBEsol": 72.42}, {"member": "bare W(110)", "note": "2p3/2 of Al in CH3Al, bonded to C, and to 4 W of the surface; its sort is unchecked against measurements", "r²SCAN": 71.83, "RPBE": 71.94, "PBEsol": 71.99}, {"member": "bare Pt(111)", "note": "2p3/2 of Al in CH3Al, bonded to C, and to 3 Pt of the surface; its sort is unchecked against measurements", "r²SCAN": 72.37, "RPBE": 72.44, "PBEsol": 72.42}], "agreement": {"margin": 0.1, "all methods": {"on_each_member's_sign": {"agree": 5, "disagree": 0}, "on_each_pair's_order": {"agree": 7, "disagree": 0, "too_close_to_tell": 3}}, "RPBE against r²SCAN": {"on_each_member's_sign": {"agree": 5, "disagree": 0}, "on_each_pair's_order": {"agree": 7, "disagree": 0, "too_close_to_tell": 3}, "mean_difference": 0.064, "mean_absolute_difference_as_percent_of_the_mean_size": 0.1, "mean_absolute_difference_in_changes_between_members_as_percent_of_their_mean_size": 17.2}, "PBEsol against r²SCAN": {"on_each_member's_sign": {"agree": 5, "disagree": 0}, "on_each_pair's_order": {"agree": 9, "disagree": 0, "too_close_to_tell": 1}, "mean_difference": 0.092, "mean_absolute_difference_as_percent_of_the_mean_size": 0.1, "mean_absolute_difference_in_changes_between_members_as_percent_of_their_mean_size": 22.3}}}, {"quantity": "shift from free AlMe3's Al bonded to 3 C, in eV", "methods_and_checks": ["Plane-wave PAW DFT in VASP 6.6.1, as the difference of total energies with and without a core hole, corrected on a surface for the hole's periodic images. Each functional takes the same structure, which r²SCAN+rVV10 in our DFT code relaxed, mostly from a learned potential's proposal. Each element's binding energies are tied to one measured line, so the functionals' agreement on their size shows little, and it's their changes between members that test them. The runs have a frozen core, and on our test molecules r²SCAN's 2p shifts of Al, Si, P and S were on average 6 to 7% larger than all-electron PySCF's, by up to 0.6 eV, and some metals' were off by as large a share or more. A small shift whose initial- and final-state parts nearly cancel can be off by a larger one. A member with unlike atoms of an element gives the sort that its note names. Unless the quantity names an element, that atom can be of another element from one member to the next, as the one that binds comes first. Outside metals each face has its own zero, its vacuum level, so a change of binding energy between faces includes that of their potentials, and spectra wouldn't show it as it stands. Members can differ in their site and coverage, and their own records have the known errors."], "members": [{"member": "bare Co(0001)", "note": "2p3/2 of Al in CH3Al, bonded to C, and to 3 Co of the surface; counted from free AlMe3's Al bonded to 3 C; its own record has a doubt; its sort is unchecked against measurements", "r²SCAN": -1.82, "RPBE": -2.01, "PBEsol": -1.69}, {"member": "bare Ru(0001)", "note": "2p3/2 of Al in CH3Al, bonded to C, and to 3 Ru of the surface; counted from free AlMe3's Al bonded to 3 C; its sort is unchecked against measurements", "r²SCAN": -2.13, "RPBE": -2.17, "PBEsol": -1.86}, {"member": "bare Ta(110)", "note": "2p3/2 of Al in C2H5Al, bonded to 2 C, and to 2 Ta of the surface; counted from free AlMe3's Al bonded to 3 C; its sort is unchecked against measurements", "r²SCAN": -2.14, "RPBE": -2.23, "PBEsol": -2.02}, {"member": "bare W(110)", "note": "2p3/2 of Al in CH3Al, bonded to C, and to 4 W of the surface; counted from free AlMe3's Al bonded to 3 C; its sort is unchecked against measurements", "r²SCAN": -2.59, "RPBE": -2.66, "PBEsol": -2.41}, {"member": "bare Pt(111)", "note": "2p3/2 of Al in CH3Al, bonded to C, and to 3 Pt of the surface; counted from free AlMe3's Al bonded to 3 C; its sort is unchecked against measurements", "r²SCAN": -1.18, "RPBE": -1.31, "PBEsol": -1.06}], "agreement": {"margin": 0.1, "all methods": {"on_each_member's_sign": {"agree": 5, "disagree": 0}, "on_each_pair's_order": {"agree": 9, "disagree": 0, "too_close_to_tell": 1}}, "RPBE against r²SCAN": {"on_each_member's_sign": {"agree": 5, "disagree": 0}, "on_each_pair's_order": {"agree": 9, "disagree": 0, "too_close_to_tell": 1}, "mean_difference": -0.104, "mean_absolute_difference_as_percent_of_the_mean_size": 5.3, "mean_absolute_difference_in_changes_between_members_as_percent_of_their_mean_size": 11.5}, "PBEsol against r²SCAN": {"on_each_member's_sign": {"agree": 5, "disagree": 0}, "on_each_pair's_order": {"agree": 9, "disagree": 0, "too_close_to_tell": 1}, "mean_difference": 0.164, "mean_absolute_difference_as_percent_of_the_mean_size": 8.3, "mean_absolute_difference_in_changes_between_members_as_percent_of_their_mean_size": 11.5}}}, {"quantity": "C 1s binding energy from the Fermi level, in eV", "methods_and_checks": ["Plane-wave PAW DFT in VASP 6.6.1, as the difference of total energies with and without a core hole, corrected on a surface for the hole's periodic images. Each functional takes the same structure, which r²SCAN+rVV10 in our DFT code relaxed, mostly from a learned potential's proposal. Each element's binding energies are tied to one measured line, so the functionals' agreement on their size shows little, and it's their changes between members that test them. The runs have a frozen core, and on our test molecules r²SCAN's 2p shifts of Al, Si, P and S were on average 6 to 7% larger than all-electron PySCF's, by up to 0.6 eV, and some metals' were off by as large a share or more. A small shift whose initial- and final-state parts nearly cancel can be off by a larger one. A member with unlike atoms of an element gives the sort that its note names. Unless the quantity names an element, that atom can be of another element from one member to the next, as the one that binds comes first. Outside metals each face has its own zero, its vacuum level, so a change of binding energy between faces includes that of their potentials, and spectra wouldn't show it as it stands. Members can differ in their site and coverage, and their own records have the known errors."], "members": [{"member": "bare Co(0001)", "note": "1s of C in CH3, bonded to 3 H, and to 3 Co of the surface; its own record has a doubt; its sort is unchecked against measurements", "r²SCAN": 283.88, "RPBE": 283.96, "PBEsol": 284.01}, {"member": "bare Ru(0001)", "note": "1s of C in CH3, bonded to 3 H, and to 3 Ru of the surface; its sort is unchecked against measurements", "r²SCAN": 284.18, "RPBE": 284.25, "PBEsol": 284.3}, {"member": "bare Ta(110)", "note": "1s of C in C2H5Al, bonded to 2 H and Al, and to 3 Ta of the surface; its sort is unchecked against measurements", "r²SCAN": 283.4, "RPBE": 283.51, "PBEsol": 283.65}, {"member": "bare W(110)", "note": "1s of C in CH3, bonded to 3 H, and to 3 W of the surface; its sort is unchecked against measurements", "r²SCAN": 284.35, "RPBE": 284.42, "PBEsol": 284.47}, {"member": "bare Pt(111)", "note": "1s of C in CH3, bonded to 3 H, and to Pt of the surface; its sort is unchecked against measurements", "r²SCAN": 282.95, "RPBE": 283.03, "PBEsol": 283.01}], "agreement": {"margin": 0.1, "all methods": {"on_each_member's_sign": {"agree": 5, "disagree": 0}, "on_each_pair's_order": {"agree": 10, "disagree": 0}}, "RPBE against r²SCAN": {"on_each_member's_sign": {"agree": 5, "disagree": 0}, "on_each_pair's_order": {"agree": 10, "disagree": 0}, "mean_difference": 0.082, "mean_absolute_difference_as_percent_of_the_mean_size": 0.0, "mean_absolute_difference_in_changes_between_members_as_percent_of_their_mean_size": 2.5}, "PBEsol against r²SCAN": {"on_each_member's_sign": {"agree": 5, "disagree": 0}, "on_each_pair's_order": {"agree": 10, "disagree": 0}, "mean_difference": 0.136, "mean_absolute_difference_as_percent_of_the_mean_size": 0.0, "mean_absolute_difference_in_changes_between_members_as_percent_of_their_mean_size": 10.9}}}, {"quantity": "shift from free AlMe3's C bonded to 3 H and Al, in eV", "methods_and_checks": ["Plane-wave PAW DFT in VASP 6.6.1, as the difference of total energies with and without a core hole, corrected on a surface for the hole's periodic images. Each functional takes the same structure, which r²SCAN+rVV10 in our DFT code relaxed, mostly from a learned potential's proposal. Each element's binding energies are tied to one measured line, so the functionals' agreement on their size shows little, and it's their changes between members that test them. The runs have a frozen core, and on our test molecules r²SCAN's 2p shifts of Al, Si, P and S were on average 6 to 7% larger than all-electron PySCF's, by up to 0.6 eV, and some metals' were off by as large a share or more. A small shift whose initial- and final-state parts nearly cancel can be off by a larger one. A member with unlike atoms of an element gives the sort that its note names. Unless the quantity names an element, that atom can be of another element from one member to the next, as the one that binds comes first. Outside metals each face has its own zero, its vacuum level, so a change of binding energy between faces includes that of their potentials, and spectra wouldn't show it as it stands. Members can differ in their site and coverage, and their own records have the known errors."], "members": [{"member": "bare Co(0001)", "note": "1s of C in CH3, bonded to 3 H, and to 3 Co of the surface; counted from free AlMe3's C bonded to 3 H and Al; its own record has a doubt; its sort is unchecked against measurements", "r²SCAN": -0.56, "RPBE": -0.7, "PBEsol": -0.43}, {"member": "bare Ru(0001)", "note": "1s of C in CH3, bonded to 3 H, and to 3 Ru of the surface; counted from free AlMe3's C bonded to 3 H and Al; its sort is unchecked against measurements", "r²SCAN": -0.23, "RPBE": -0.32, "PBEsol": -0.07}, {"member": "bare Ta(110)", "note": "1s of C in C2H5Al, bonded to 2 H and Al, and to 3 Ta of the surface; counted from free AlMe3's C bonded to 3 H and Al; its sort is unchecked against measurements", "r²SCAN": -1.16, "RPBE": -1.27, "PBEsol": -1.01}, {"member": "bare W(110)", "note": "1s of C in CH3, bonded to 3 H, and to 3 W of the surface; counted from free AlMe3's C bonded to 3 H and Al; its sort is unchecked against measurements", "r²SCAN": -0.18, "RPBE": -0.34, "PBEsol": -0.16}, {"member": "bare Pt(111)", "note": "1s of C in CH3, bonded to 3 H, and to Pt of the surface; counted from free AlMe3's C bonded to 3 H and Al; its sort is unchecked against measurements", "r²SCAN": -0.71, "RPBE": -0.87, "PBEsol": -0.69}], "agreement": {"margin": 0.1, "all methods": {"on_each_member's_sign": {"agree": 4, "disagree": 0, "too_close_to_tell": 1}, "on_each_pair's_order": {"agree": 9, "disagree": 0, "too_close_to_tell": 1}}, "RPBE against r²SCAN": {"on_each_member's_sign": {"agree": 5, "disagree": 0}, "on_each_pair's_order": {"agree": 9, "disagree": 0, "too_close_to_tell": 1}, "mean_difference": -0.132, "mean_absolute_difference_as_percent_of_the_mean_size": 23.2, "mean_absolute_difference_in_changes_between_members_as_percent_of_their_mean_size": 7.8}, "PBEsol against r²SCAN": {"on_each_member's_sign": {"agree": 4, "disagree": 0, "too_close_to_tell": 1}, "on_each_pair's_order": {"agree": 9, "disagree": 0, "too_close_to_tell": 1}, "mean_difference": 0.096, "mean_absolute_difference_as_percent_of_the_mean_size": 16.9, "mean_absolute_difference_in_changes_between_members_as_percent_of_their_mean_size": 16.8}}}, {"quantity": "shift from the substrate's own line, of a surface atom that the species has changed, in eV", "methods_and_checks": ["Plane-wave PAW DFT in VASP 6.6.1, as the difference of total energies with and without a core hole, corrected on a surface for the hole's periodic images. Each functional takes the same structure, which r²SCAN+rVV10 in our DFT code relaxed, mostly from a learned potential's proposal. Each element's binding energies are tied to one measured line, so the functionals' agreement on their size shows little, and it's their changes between members that test them. The runs have a frozen core, and on our test molecules r²SCAN's 2p shifts of Al, Si, P and S were on average 6 to 7% larger than all-electron PySCF's, by up to 0.6 eV, and some metals' were off by as large a share or more. A small shift whose initial- and final-state parts nearly cancel can be off by a larger one. A member with unlike atoms of an element gives the sort that its note names. Unless the quantity names an element, that atom can be of another element from one member to the next, as the one that binds comes first. Outside metals each face has its own zero, its vacuum level, so a change of binding energy between faces includes that of their potentials, and spectra wouldn't show it as it stands. Members can differ in their site and coverage, and their own records have the known errors."], "members": [{"member": "bare Co(0001)", "note": "2p3/2 of surface Co bonded to 9 Co, and to C of the species; its own record has a doubt; its sort is unchecked against measurements", "r²SCAN": -0.05, "RPBE": -0.1, "PBEsol": -0.1}, {"member": "bare Ru(0001)", "note": "3d5/2 of surface Ru bonded to 9 Ru, and to C of the species; its sort is unchecked against measurements", "r²SCAN": -0.26, "RPBE": -0.25, "PBEsol": -0.23}, {"member": "bare Ta(110)", "note": "4f7/2 of surface Ta bonded to H and 10 Ta, and to C of the species; its sort is unchecked against measurements", "r²SCAN": 0.47, "RPBE": 0.43, "PBEsol": 0.44}, {"member": "bare W(110)", "note": "4f7/2 of surface W bonded to 10 W, and to C of the species; its sort is unchecked against measurements", "r²SCAN": -0.18, "RPBE": -0.18, "PBEsol": -0.17}, {"member": "bare Pt(111)", "note": "4f7/2 of surface Pt bonded to 9 Pt, and to C of the species; its sort is unchecked against measurements", "r²SCAN": 0.48, "RPBE": 0.39, "PBEsol": 0.35}], "agreement": {"margin": 0.1, "all methods": {"on_each_member's_sign": {"agree": 4, "disagree": 0, "too_close_to_tell": 1}, "on_each_pair's_order": {"agree": 7, "disagree": 0, "too_close_to_tell": 3}}, "RPBE against r²SCAN": {"on_each_member's_sign": {"agree": 4, "disagree": 0, "too_close_to_tell": 1}, "on_each_pair's_order": {"agree": 7, "disagree": 0, "too_close_to_tell": 3}, "mean_difference": -0.034, "mean_absolute_difference_as_percent_of_the_mean_size": 13.2, "mean_absolute_difference_in_changes_between_members_as_percent_of_their_mean_size": 11.7}, "PBEsol against r²SCAN": {"on_each_member's_sign": {"agree": 4, "disagree": 0, "too_close_to_tell": 1}, "on_each_pair's_order": {"agree": 7, "disagree": 0, "too_close_to_tell": 3}, "mean_difference": -0.034, "mean_absolute_difference_as_percent_of_the_mean_size": 17.4, "mean_absolute_difference_in_changes_between_members_as_percent_of_their_mean_size": 17.8}}}]}